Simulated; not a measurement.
{"formula": "FeNi2Ir", "space_group": "Pmmn", "property": "Mössbauer parameters", "of": {"nucleus": "193Ir"}, "method": {"name": "r²SCAN", "program": "dft", "known_error": "These runs use the DFT code's usual PAW data, as the ground state did."}, "notes": ["The hyperfine field rests on the calculated magnetic order, leaves out its orbital and dipolar parts, which can be as large, and isn't given as a value. It has hardly been tested at this nucleus, and may be several times off.", "Spin–orbit coupling is left out, which can move the gradients at and beside Ir. In our tests it moved some heavy elements' by next to nothing, and Bi's in Bi₂Se₃ by over half.", "The gradients are those of the magnetic state, whose order, uneven filling of the orbitals or slight distortion can give a site a gradient or an asymmetry that the structure's symmetry forbids.", "The remaining notes are on the crystal's structure and ground state.", "r²SCAN puts the magnetic metals Cr, Fe and Co too low in energy beside many of their compounds, so one that has been made can seem unstable, most of all where that element is among its competing phases.", "The magnetic orders were compared without spin–orbit coupling, which is strong on Ir, and can change which is lowest.", "r²SCAN can give a metal moments that are too large, or that the real one lacks, and can choose the wrong order."], "values": {"sites": {"Ir": {"isomer_shift_mm_per_s": 0.62, "quadrupole_splitting_mm_per_s": -0.81, "Vzz_1e21_V_per_m2": -5.16, "asymmetry": 0.27, "Vzz_axis": "along a", "contact_hyperfine_field_T": null}}}, "structure": {"origin_choice": 2, "cell": {"a": 4.163, "b": 5.13, "c": 4.48}, "sites": [["Fe", "2a", 0.25, 0.25, 0.1696], ["Ni", "4e", 0.25, 0.0016, 0.6603], ["Ir", "2b", 0.25, 0.75, 0.1684]], "relaxed_in": "r²SCAN", "starting_structure": "a calculated one from the Alexandria database"}, "ground_state": {"method": "r²SCAN", "program": "dft", "energy_above_hull_meV_per_atom": 25, "magnetic_order": "ferromagnetic"}, "notes_on_the_results": {"notes": ["The parameters are for atoms at rest. Velocities are for the γ ray of 73 keV. The splitting has the sign of eQVzz, for the ground level's tabulated quadrupole moment Q of +751 mb (Stone, IAEA, INDC(NDS)-0833, 2021).", "At Ir the calculation gives a contact hyperfine field of −122.0 T, counted as positive along the crystal's net spin moment.", "By Löwdin's projections in the DFT code, Ir's d orbitals hold 8.17 electrons, and dxy + dx²−y² − (dxz + dyz)/2 − dz² is −0.03, with z along the axis of Vzz. These counts move charge from anions to cations, so they compare only between sites with like neighbours, and to about 0.03 electron. A positive imbalance makes Vzz more positive, but uneven p orbitals, which aren't counted, often outweigh it.", "The isomer shift is against Ir metal, from the density at the nucleus by a straight line that is fitted to the measured shifts of 7 sites. So few sites make the known error itself unsure, and five of them are complex ions, which we calculated in salts of our own choice."]}, "run_times": {"this_property": ["r²SCAN single point with electric field gradients (8 atoms, 4,004 k-points, spin-polarised): 54 s on 16 vCPUs (Intel Xeon).", "r²SCAN single point with electric field gradients on a coarser k-mesh as a check (8 atoms, 1,980 k-points, spin-polarised): 61 s on 16 vCPUs (Intel Xeon).", "r²SCAN single point (8 atoms, 896 k-points, spin-polarised): 36 s on 16 vCPUs (AMD EPYC).", "Together these used 40 vCPU-minutes."]}}